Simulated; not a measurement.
{"formula": "TiCu3", "space_group": "Pmmn", "property": "lattice thermal conductivity", "of": {"temperature_K": 300}, "method": {"name": "the phonons' Boltzmann equation with three-phonon, four-phonon and isotope scattering but none by electrons, and wave-like tunnelling between branches, on forces from r²SCAN", "program": "The DFT code, phono3py 4.13 and FourPhonon 1.3, with our own scripts for the force constants", "known_error": "In our test on six metals, against the lattice's part in published calculations that have the electrons' scattering, three came within 15% and three were about 2 to 4 times too high, and four carbides and nitrides that we checked for their high values were 4 to 9 times too high."}, "notes": ["The conductivity is a mean over directions, for the perfect lattice as it is at 0 K, whether or not that survives to this temperature.", "The force constants were fitted to the forces in 140 randomly displaced supercells, without the long-range forces of Born charges, which need a gap.", "In r²SCAN the crystal has no gap, or one of under 0.1 eV. Heat that electrons carry, which is most of a good metal's, is left out, and so is their scattering of phonons. In our test, InAs, InSb and black phosphorus, whose calculated gaps are under 0.1 eV, came within 13% of their measured conductivities. Cu, TiC and θ-TaN came within 15% of the lattice's part in published calculations that have that scattering, but W was 4 times as high. Al was about 2 to 3.5 times as high as published even without it. TiN, HfN, TaC and NbC, which were checked for their high values, were 4 to 9 times as high as published lattice parts.", "The strongest bonds set the cubic forces' share, which says little of a loosely held atom.", "The carriers' medians are weighted by the heat that each mode carries, and that of the free path needn't be the product of the other two. These medians follow whichever modes still carry the heat, so more scattering can raise them.", "Branches are counted from the lowest at each wavevector.", "The phonons' mesh has 1,287 wavevectors, and a listed mode's share of the heat is that of all its equivalent wavevectors together. The modes nearest Γ also stand for the longer waves that the mesh misses, so their shares, and those of the lowest frequencies, depend on the mesh.", "Tunnelling between branches is in the conductivity, and is left out of the shares of the heat and of the medians. Tunnelling isn't calculated again for any figure in grains, with one isotope or without four-phonon scattering.", "The grains' walls are taken to scatter every phonon.", "The heat capacity and the diffusivity too are the vibrations' alone.", "The supercells' electrons are smeared by 0.2 eV, which weakens any anomaly that comes from the Fermi surface.", "Wavevectors q are in the reciprocal axes of the conventional cell."], "structure": {"origin_choice": 2, "cell": {"a": 4.274, "b": 5.375, "c": 4.389}, "sites": [["Ti", "2a", 0.25, 0.25, 0.1598], ["Cu", "2b", 0.25, 0.75, 0.1818], ["Cu", "4e", 0.25, 0.5035, 0.6667]], "relaxed_in": "r²SCAN", "starting_structure": "a calculated one from the Materials Project"}, "values": {"conductivity_W_per_m_K": 6.1, "conductivity_by_axis_W_per_m_K": {"a": 6.6, "b": 5.6, "c": 6.1}, "isotopically_pure_conductivity_W_per_m_K": 6.2, "conductivity_in_100_nm_grains_W_per_m_K": 4.8, "lattice_thermal_diffusivity_mm2_per_s": 2.0, "isochoric_heat_capacity_MJ_per_m3_K": 3.08, "heat_carriers": {"median_free_path_nm": 13, "median_speed_km_per_s": 2.6, "median_lifetime_ps": 4.5, "percent_of_heat_capacity_that_carries_half_the_heat": 2.2}, "frequency_below_which_heat_is_carried_cm-1": {"50%": 83, "90%": 169}, "percent_of_heat_by_frequency_cm-1": {"0 to 40": 17, "40 to 60": 14, "60 to 80": 16, "80 to 100": 15, "100 to 120": 11, "120 to 140": 8, "140 to 160": 7, "160 to 180": 6, "180 to 200": 5, "over 200": 3}, "percent_of_heat_by_branch": {"1": 17, "2": 21, "3": 31, "4": 6, "5": 3, "6": 3, "7 to 24": 20}, "modes_that_carry_the_most_heat": [{"branch": 3, "at": "q = (0, 0, 1/11)", "equivalent_wavevectors": 2, "frequency_cm-1": 39, "speed_km_per_s": 5.6, "lifetime_ps": 34, "percent_of_heat": 2.3}, {"branch": 3, "at": "q = (1/13, 1/9, 1/11)", "equivalent_wavevectors": 8, "frequency_cm-1": 62, "speed_km_per_s": 5.2, "lifetime_ps": 13, "percent_of_heat": 2.2}, {"branch": 3, "at": "q = (1/13, 1/9, 0)", "equivalent_wavevectors": 4, "frequency_cm-1": 49, "speed_km_per_s": 5.3, "lifetime_ps": 21, "percent_of_heat": 2.1}, {"branch": 3, "at": "q = (0, 1/9, 0)", "equivalent_wavevectors": 2, "frequency_cm-1": 37, "speed_km_per_s": 5.1, "lifetime_ps": 34, "percent_of_heat": 2.0}, {"branch": 3, "at": "q = (1/13, 0, 0)", "equivalent_wavevectors": 2, "frequency_cm-1": 36, "speed_km_per_s": 6.0, "lifetime_ps": 30, "percent_of_heat": 1.9}, {"branch": 3, "at": "q = (1/13, 0, 1/11)", "equivalent_wavevectors": 4, "frequency_cm-1": 48, "speed_km_per_s": 5.1, "lifetime_ps": 21, "percent_of_heat": 1.9}, {"branch": 3, "at": "q = (0, 1/9, 1/11)", "equivalent_wavevectors": 4, "frequency_cm-1": 55, "speed_km_per_s": 5.5, "lifetime_ps": 14, "percent_of_heat": 1.5}, {"branch": 3, "at": "q = (2/13, 1/9, 1/11)", "equivalent_wavevectors": 8, "frequency_cm-1": 83, "speed_km_per_s": 5.0, "lifetime_ps": 8.8, "percent_of_heat": 1.2}], "heat_capacity_weighted_anharmonic_linewidth_percent_of_frequency": 1.5, "cubic_forces_at_classical_thermal_displacements_percent_of_harmonic": 17, "four_phonon_percent_of_heat_carrying_phonons_scattering": 10, "tunnelling_percent_of_conductivity": 4}, "ground_state": {"method": "r²SCAN", "program": "dft", "energy_above_hull_meV_per_atom": 7, "magnetic_order": "none"}, "notes_on_the_results": {"notes": ["The conductivity would be 13% higher without four-phonon scattering, and 2% lower in the relaxation-time approximation.", "Our own correction for the longest sound waves, which phono3py's mesh samples poorly, gives 9% of the conductivity.", "A separate calculation of its harmonic spectrum, by frozen waves, found no imaginary mode at its own wavevectors."]}, "run_times": {"this_property": ["Drawing of randomly displaced supercells: 1 s on 4 vCPUs (Intel Xeon).", "r²SCAN single point, 144 runs: from 13 s (24 atoms, 48 k-points) to 93 s (40 atoms, 112 k-points) on 16 vCPUs, summing to 75 min.", "phono3py and FourPhonon, phonon Boltzmann transport with three-phonon scattering and randomly sampled four-phonon processes, after a fit of force constants to given forces (8 atoms, 1,287 three-phonon q-points): 2.7 min on 16 vCPUs (AMD EPYC).", "Together these used 21 vCPU-hours."]}}